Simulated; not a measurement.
{"formula": "BaMg4Mn6O15", "space_group": "Im-3m", "property": "orbital make-up of the electronic states", "method": {"name": "r²SCAN+U (U = 1.7 eV on Mn), with Löwdin's projections of the states", "program": "our DFT code", "known_error": "In our tests on eleven compounds of Cr to Ni, VASP's U, which acts on other orbitals than our DFT code's, gave the d states 1 to 9 points more of the valence edge, in one made the lowest empty state another band's, and moved the d states' centre up by up to 0.4 eV and the anion's p down by up to 0.6 in the five where those were compared, while another choice of orbitals often changes a share by 10 to 60% of itself."}, "notes": ["Our DFT code projects the states on free atoms' orbitals, made orthogonal by Löwdin's method, and our own script averages over energy, so counts and shares are approximate.", "A shell's centre is the mean energy of the middle 80% of its filled states, over all its element's atoms, and its marks are the means around their 10% and 90% points. Its count includes its share of the bonds, so a formally empty shell has one too.", "What a shell has below the lowest energy that is counted, as in the 2s bands of N, O and F, is left out, so its count can be short.", "Energies are from the Fermi level, and states are counted down to −12 eV, or −17 for Ba 5p. A shell may have gaps between its marks, so its centre is a mean and needn't be a level. Weight in a distant band can pull a mark far out, and the centre too.", "The U lowers the filled states of the shell that it acts on and raises the empty ones, so these figures depend on its size.", "Densities of states are of both spins, and are converged to about 5%, except beside narrow peaks and in dips. Those at the Fermi level are averaged over about 0.1 eV, so beside a steep edge they take in its tail.", "The rest of the states lies in shells that aren't named, such as most elements' outer s, or in no orbital, as between the atoms. Most metals' empty p shells aren't projected on, so their neighbours' counts and shares take in part of that weight.", "The empty d shell of Ba is projected on for the shares, and not for the counts.", "The d shell of Ba is wide enough to take in part of the neighbours' states, so its weight at the Fermi level can be too high.", "These states are calculated without spin–orbit coupling, which would split Ba 5p.", "The remaining notes are on the crystal's structure and ground state.", "r²SCAN+U can choose the wrong magnetic order, or give one to a crystal that really has none."], "caution": "The crystal's structure or ground state is in some doubt; see the notes after the results.", "values": {"filled_shells": {"Ba 5p": {"electrons_per_atom": 6.0, "centre_eV": -13.72, "lower_mark_eV": -13.8, "upper_mark_eV": -13.7}, "Mn 3d": {"electrons_per_atom": 4.9, "centre_eV": -5.15, "lower_mark_eV": -7.3, "upper_mark_eV": -2.5}, "O 2p": {"electrons_per_atom": 5.2, "centre_eV": -4.76, "lower_mark_eV": -6.9, "upper_mark_eV": -2.8}}, "states_at_the_fermi_level_per_eV_per_atom": 0.061, "mean_states_per_eV_per_atom_in_ranges_from_the_fermi_level": {"−1.5 to 0 eV": 0.062, "−0.3 to 0 eV": 0.071, "0 to 0.3 eV": 0.1, "0 to 1.5 eV": 0.21}, "shares_at_the_fermi_level_percent": {"O 2p": 50, "Mn 3d": 45, "Ba 5d": 1, "the rest": 4}, "states_at_the_fermi_level_per_eV_per_atom_of_its_element": {"Ba 5d": 0.014, "Mn 3d": 0.12, "O 2p": 0.053}}, "structure": {"cell": {"a": 8.273}, "sites": [["Ba", "2a", 0, 0, 0], ["Mg", "8c", 0.25, 0.25, 0.25], ["Mn", "12d", 0.25, 0, 0.5], ["O", "6b", 0, 0.5, 0.5], ["O", "24h", 0, 0.266, 0.266]], "relaxed_in": "r²SCAN+U (U = 1.7 eV on Mn)", "starting_structure": "a guess, made by putting other elements into another crystal's structure, and relaxing or resizing it with learned potentials"}, "ground_state": {"method": "r²SCAN+U", "program": "our DFT code", "energy_above_hull_meV_per_atom": 2, "magnetic_order": "ferromagnetic"}, "notes_on_the_results": {"notes": ["Within 1.5 eV of the Fermi level the density of states, per eV and atom and averaged over about 0.1 eV, is highest (0.53) at +0.65 eV. It stays above half of that from +0.48 to +1.03 eV. Within 1.5 eV of the Fermi level it is lowest (0.014) at +1.40 eV.", "The remaining notes are on the crystal's structure and ground state.", "The crystal's relaxation began in space group R32 with 26 atoms in the primitive cell, and ended within 0.03 Å of the higher symmetry of space group Im-3m.", "The electrons with a U may settle in several states, and this is the lowest that a search found in this cell.", "The crystal comes out as a metal with its U, which suits insulators: a U favours moments, and an order of charges or orbitals that would open a gap can be missed."]}, "run_times": {"this_property": ["Our DFT code, r²SCAN+U single point with density of states, 2 runs (26 atoms, 6×6×6 k-mesh, 11×11×11 k-mesh for the density of states, spin-polarised): 3.3 to 3.5 min each on 16 vCPUs (AMD EPYC).", "Of these, the runs added for the analysis of the shells (methods run: r²SCAN+U) used 56 vCPU-minutes.", "Of these, the runs added for the analysis of the Fermi level (methods run: r²SCAN+U) used 53 vCPU-minutes.", "A calculation may also rest on runs that weren't added for it."]}}